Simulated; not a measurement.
{"formula": "TiNb2Ir", "space_group": "Ama2", "property": "plasma frequency and Fermi velocity", "method": {"name": "r²SCAN", "program": "The DFT code and BoltzTraP2 26.3.1", "known_error": "In our tests on 28 metals, its plasma frequencies missed the measured ones by 13% in the median and were mostly too high, most of all in the magnets Fe and FeSn, at 1.7 and 2.6 times the measured."}, "notes": ["BoltzTraP2 interpolated the bands from 637 irreducible k-points. The sums over the Fermi surface are at 300 K, without spin–orbit coupling. The plasma frequency is Drude's, unscreened. All electrons are taken to have one mean free path λ, which isn't calculated. Correlations that make electrons heavier are left out."], "structure": {"cell": {"a": 5.109, "b": 7.193, "c": 7.193}, "sites": [["Ti", "4b", 0.25, 0.1233, 0], ["Nb", "4a", 0, 0, 0.3693], ["Nb", "4b", 0.25, 0.3738, 0.2507], ["Ir", "4b", 0.25, 0.2487, 0.6237]], "relaxed_in": "r²SCAN", "starting_structure": "a calculated one from the Open Quantum Materials Database"}, "values": {"plasma_frequency_eV": 4.11, "rms_fermi_velocity_1e5_m_per_s": 3.85, "resistivity_times_mean_free_path_1e-16_ohm_m2": 11.9, "lowest_plasma_frequency_eV": 3.94, "highest_plasma_frequency_eV": 4.29, "resistivity_times_mean_free_path_along_best_axis_1e-16_ohm_m2": 10.8, "resistivity_times_mean_free_path_along_worst_axis_1e-16_ohm_m2": 13.8}, "ground_state": {"method": "r²SCAN", "program": "dft", "energy_above_hull_meV_per_atom": 0, "magnetic_order": "none"}, "notes_on_the_results": {"notes": ["The plasma frequency is 4.29 eV along b, 4.11 along c and 3.94 along a, with a root mean square of 4.11. On their own k-mesh, these sums have 0.72 states per eV and atom at the Fermi level.", "The resistivity times λ is 10.8 × 10⁻¹⁶ Ω m² along b, 11.6 along c and 13.8 along a, with a harmonic mean of 11.9."]}, "run_times": {"this_property": ["r²SCAN single point with band energies (8 atoms, 320 k-points, bands at 111 k-points): 37 s on 4 vCPUs (AMD EPYC).", "r²SCAN single point with band energies, 4 runs (8 atoms, 320 k-points): from 14 s (bands at 250 k-points) to 24 s (bands at 637 k-points) on 16 vCPUs (AMD EPYC), summing to 78 s.", "BoltzTraP2, band interpolation and Boltzmann transport, 3 runs (8 atoms, 6 bands): from 4 s (111 irreducible k-points) to 5 s (637 irreducible k-points) on 4 vCPUs (Intel Xeon), summing to 13 s.", "Together these used 24 vCPU-minutes."]}}